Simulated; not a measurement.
{"formula": "CaS", "space_group": "Fm-3m", "property": "a first look at the phonon spectrum and its stability", "method": {"name": "harmonic phonons in a learned potential, starting from the crystal as relaxed in r²SCAN", "program": "the learned potential PET-MAD", "settings": {"potential": "PET-MAD"}, "run_in": "PET-MAD", "by_quantity": ["standard entropy: PET-MAD, harmonic, on a structure that the potential relaxed and DFT didn't, at 298 K", "heat capacity: PET-MAD, harmonic, at constant volume, on a structure that the potential relaxed and DFT didn't, at 298 K", "highest phonon at Γ without LO–TO splitting: PET-MAD, harmonic, on a structure that the potential relaxed and DFT didn't"], "in_general": "The potential, and not DFT, relaxes the crystal. Force constants come from moving each atom in a supercell. A potential has no electric fields or spins, so the LO–TO splitting is missing. In PET-MAD, 14 of 217 non-magnetic crystals known at room temperature have imaginary modes, and nine in ten of the stable ones' entropies lie within 8% of measured ones (CRC Handbook; Robie and Hemingway, 1995). The potential gives the forces, and no DFT is run. Our own scripts relax the crystal, and find the force constants and frequencies at the calculated wavevectors. phonopy interpolates, and the scripts sum over its modes."}, "notes": ["Harmonic phonons in the learned potential PET-MAD, which learned r²SCAN, from moving each atom in a supercell at least 16 Å across. The potential itself relaxed the crystal, to 23.20 Å³ per atom, and every value here is for that structure, which DFT didn't relax. The potential has no electric fields, so a polar insulator's LO–TO splitting is missing, and the top of its spectrum may be too low.", "Dispersion: every mode's frequency in cm⁻¹ along three lines from Γ, in the reciprocal axes of the conventional cell, up to the wave that doubles the primitive cell. A point with * is interpolated."], "structure": {"cell": {"a": 5.696}, "sites": [["Ca", "4a", 0, 0, 0], ["S", "4b", 0.5, 0.5, 0.5]], "relaxed_in": "r²SCAN", "starting_structure": "a measured one from the Crystallography Open Database"}, "values": {"has_no_imaginary_phonon_by_a_learned_potential": true, "lowest_optical_phonon_at_Γ_(negative_if_imaginary)_by_a_learned_potential_in_cm⁻¹": 226, "highest_phonon_at_Γ_without_the_LO_shift_by_a_learned_potential_in_cm⁻¹": 226, "lowest_phonon_among_the_waves_that_double_the_cell_(negative_if_imaginary)_by_a_learned_potential_in_cm⁻¹": 116, "most_imaginary_phonon_(negative_or_0_if_there_is_none)_by_a_learned_potential_in_cm⁻¹": 0, "top_of_the_phonon_spectrum_by_a_learned_potential_in_cm⁻¹": 354, "mean_phonon_frequency_by_a_learned_potential_in_cm⁻¹": 198, "ratio_of_the_lowest_phonon_gap's_upper_edge_to_its_lower_(1_if_there_is_no_gap)_by_a_learned_potential": 1, "zero-point_energy_by_a_learned_potential_in_meV_per_atom": 36.8, "vibrational_entropy_at_298_K_by_a_learned_potential_in_J/(K·mol_of_atoms)": 28.3, "harmonic_heat_capacity_at_298_K_by_a_learned_potential_in_J/(K·mol_of_atoms)": 23.0}, "notes_on_the_results": {"notes": ["Stability: no mode is imaginary at the wavevectors that were calculated, and the interpolation finds none between them, though it can miss a weak instability to a uniform strain.", "At Γ the optical modes are at 226 (×3) cm⁻¹. The whole spectrum's top is 354 cm⁻¹.", "On the zone's boundary, where a wave doubles the cell, the lowest mode at each point is 116 cm⁻¹ at X and 158 cm⁻¹ at L. The softest has 64% of its kinetic energy on Ca and 36% on S, and moves the atoms mostly across the wavevector. Ca moves furthest.", "The spectrum has no gap wider than 6 cm⁻¹.", "The mean frequency is 198 cm⁻¹. By element it is 182 for Ca and 213 for S. At 298 K the root-mean-square displacement along one axis is 0.091 Å for Ca and 0.088 Å for S.", "The zero-point energy is 36.8 meV per atom, and the vibrational free energy, with it, is −4 meV per atom at 298 K, −122 at 600 K and −337 at 1000 K. At 298 K the entropy is 28.3 and the heat capacity at constant volume 23.0 J/(K·mol of atoms), which is 92% of 3R. These leave out anharmonicity, thermal expansion and any part of the electrons or spins.", "Along (ζ, 0, 0), ζ = 0: 0 (×3), 226 (×3); ζ = 1/4*: 53 (×2), 99, 234 (×2), 276; ζ = 1/2: 88 (×2), 178, 230 (×2), 295; ζ = 3/4*: 110 (×2), 206, 226 (×2), 252; ζ = 1: 116 (×2), 182, 232 (×2), 247.", "Along (ζ, ζ, 0), ζ = 0: as above; ζ = 1/4*: 78, 84, 130, 215, 241, 320; ζ = 1/2: 132, 155, 200, 215, 236, 284; ζ = 3/4*: 140, 165, 181, 225, 240, 248; ζ = 1: 116 (×2), 182, 232 (×2), 247.", "Along (ζ, ζ, ζ), ζ = 0: as above; ζ = 1/8*: 52 (×2), 84, 225 (×2), 285; ζ = 1/4: 101 (×2), 153, 219 (×2), 350; ζ = 3/8*: 140 (×2), 207 (×2), 210, 337; ζ = 1/2: 158 (×2), 198 (×2), 270, 277."]}, "run_times": {"this_calculation": ["The learned potential PET-MAD, relaxation, and finite-displacement phonons in a supercell (128 atoms, 12 displacements): 17 s on 4 vCPUs (AMD EPYC).", "phonopy, phonon spectrum and thermal properties from given force constants (2 atoms): 2 s on 4 vCPUs (AMD EPYC).", "phonopy, phonon dispersion from given force constants (2 atoms): 2 s on 4 vCPUs (AMD EPYC).", "Together these used 84 vCPU-seconds."]}}